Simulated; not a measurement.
{"formula": "Zn2SnTa2O8", "space_group": "C2/c", "property": "Bader charges", "method": {"name": "r²SCAN, with Bader's analysis of the density", "program": "our DFT code", "known_error": "In our tests on over 100 crystals, our DFT code's and VASP's mean charges of an element differed by 0.01 e in the median, and by about 0.3 e at most, in perchlorates, where our DFT code's match a calculation with all the electrons."}, "notes": ["Sites are numbered by element in the order of the structure's list, and are given only where an element's atoms differ by 0.05 e or more.", "A Bader charge is not an oxidation state: in a salt it's usually smaller, and in an alloy it also counts how the atoms share the space.", "Our own script averages the atoms' charges, and gives any maximum of the density on a bond between two like atoms of a non-metal or metalloid to those atoms.", "The values leave out spin–orbit coupling.", "The remaining notes are on the crystal's structure and ground state.", "The gap in r²SCAN is typically 20 to 30% too narrow, by our tests."], "values": {"mean_charges_e": {"Zn": 1.35, "Sn": 1.57, "Ta": 2.97, "O": -1.28}, "charges_of_unlike_sites_e": {"O1": -1.22, "O2": -1.27, "O3": -1.33, "O4": -1.29}, "mean_basin_volumes_Å3": {"Zn": 9.8, "Sn": 18.5, "Ta": 9.4, "O": 13.4}}, "structure": {"cell": {"a": 20.809, "b": 5.871, "c": 5.381, "beta": 92.55}, "sites": [["Zn", "8f", 0.2211, 0.151, 0.2226], ["Sn", "4e", 0, 0.185, 0.25], ["Ta", "8f", 0.126, 0.3408, 0.7149], ["O", "8f", 0.0692, 0.1136, 0.6157], ["O", "8f", 0.0822, 0.4126, 0.0193], ["O", "8f", 0.1825, 0.3877, 0.4173], ["O", "8f", 0.199, 0.1496, 0.8539]], "relaxed_in": "r²SCAN", "starting_structure": "a calculated one from the Materials Project"}, "ground_state": {"method": "r²SCAN", "program": "our DFT code", "energy_above_hull_meV_per_atom": 73, "magnetic_order": "none"}, "run_times": {"this_property": ["Our DFT code, r²SCAN single point with Bader charges (26 atoms, 128 k-points): 23 s on 16 vCPUs (AMD EPYC)."]}}